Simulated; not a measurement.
{"material": "amorphous SiO₂/largely crystalline HfO₂ with an oxide layer of C, at 10.9×10¹⁴ cations/cm²", "family": "thinner and thicker dipole layers between amorphous silica and largely crystalline hafnia", "design": {"dopant": "C", "codopant": null, "share": 50, "cations": 12}, "added_cations_1e14_per_cm2": {"C": 10.88}, "method": "Learned potentials made this structure. NEP89 quenched the two films, and PET-MAD relaxed them, and then, with every mass set to 25 u, melted the middle of the stack at 5000 K, held it at 3200 K for 4.5 ps, cooled it to 1400 K in 9 ps and then to 100 K, and relaxed it. r²SCAN at 500 eV (PAW, Γ point, dipole correction) then relaxed it for up to 12 steps, towards 0.12 eV/Å. Atoms tagged 0 stayed where the potentials put them, and those tagged 2 moved as one body. The undoped stacks' and crystalline oxides' values were calculated beforehand in the DFT code, with the same PAW files. A threshold shift is the vacuum step of a blank, which is the same stack with a layer of HfO₂, less this stack's. In trials with C alone, at eight cations a cell, no chain of bonds joined the silica to the hafnia in 12 of 16 cells. The shift of such a cell is that of two separate faces with the oxide between them, and not of a bonded gate stack. About half of the carbon was free CO₂. The blank's layer has as many cations as this one. What HSE06 adds to the blank is taken from a blank with eight. No cell was tested for whether bonds still join the silica to the hafnia.", "check_against_measurements": "At this dose the method failed its check. With La, Al and Y, mean shifts from the blank were 0.37 V off, where predicting no shift gives 0.29, though the three came out in the measured order. From the stack with no layer, which wasn't the check's zero, they were 0.20 V off. The measured values were interpolated or scaled from other doses, and the other elements and quantities are unchecked at this one. No measured shift was compared for C.", "limits": "There is no silicon channel, gate metal or fixed charge, and the layer was put at the interface by hand. The potentials have no explicit long-range electrostatics. PET-MAD's energies favour large dipoles more than r²SCAN's do, so it probably exaggerates differences between layers. The slab's free faces can set its gap. The melt's height is fixed by an assumed volume for each oxide, which the added thickness mostly repeats.", "note": "This is one small glass. Its step scatters from glass to glass by 0.6 to 1.2 V, depending on the layer, so only the mean of many is a prediction. A state's shares are as the DFT code divides it among the atoms, and another division would give other shares.", "zero_of_the_shifts": "The blank only adds HfO₂ to HfO₂, which should shift nothing, yet its vacuum step lies 0.41 ± 0.05 V from that of the stack with no layer, for an unknown cause. So the zero of these shifts is unsure by about that much, and those from the blank were mostly more negative than the measured ones.", "left_out_of_the_mean_because": "the gap was under 0.2 eV", "r2SCAN": {"vacuum_step_hafnia_less_silica_eV": 1.038, "slab_gap_eV": 0.004, "highest_filled_state_shares": {"O": 0.99, "Si": 0.0, "Hf": 0.0, "C": 0.01}, "lowest_empty_state_shares": {"O": 1.0, "Si": 0.0, "Hf": 0.0, "C": 0.0}, "threshold_shift_V": -1.782, "largest_force_left_eV_per_angstrom": 0.773, "dopants": {"C": {"effective_coordination_number": 1.83, "oxygen_bond_angstrom": 1.155, "share_of_its_oxygens_on_Si": 0.0, "share_of_its_oxygens_on_Hf": 0.14}}, "Si_O_Si_bridges": 48, "oxygens_on_one_Si": 0, "O_O_bonds": 1}, "structure_from_the_learned_potentials": {"cell_angstrom": [10.5, 10.5, 32.0], "elements": "O O O Si O Si O Si O O O Si Si O Si O Si O O Si O O O Si Si O O O Si Si O Si O Si O Si O Si O Si O O Si O Si O O O O Si O O O O O O O O O O Si O Si O Si O O O O O Si O Hf Hf O Hf O O O O O O Hf O Hf Hf O Hf O Hf O O O O O Hf Hf Hf O O Hf O Hf O O O O Hf Hf O O O Hf O O O Hf O O Hf O O O Hf O O O O O O Hf O Hf O O O Hf O O Hf O O Hf O C C O O O O O O O C O C O C O O O O C O C O O O O O O C C O C O O C O C", "tags": "111010011010001111101001000000111001010101100100101101010011110010001110222112122122121111221112111212121121212122121122212221212111212212121221111111111111111111111111111111111111", "positions_angstrom": [[2.732, 5.76, 9.88], [3.853, 1.739, 11.827], [4.377, 0.312, 9.688], [3.048, 6.274, 8.396], [5.908, 6.304, 10.015], [3.704, 4.766, 5.931], [3.866, 1.414, 7.442], [4.328, 0.263, 11.314], [0.547, 9.287, 12.105], [5.513, 8.206, 5.316], [6.736, 5.154, 12.102], [8.765, 9.824, 6.249], [5.03, 0.634, 8.258], [2.208, 0.648, 5.492], [1.967, 8.83, 11.449], [5.862, 10.353, 11.74], [5.681, 7.469, 8.908], [9.383, 0.762, 12.076], [8.559, 1.609, 9.74], [8.962, 6.721, 6.44], [4.33, 6.446, 12.089], [8.94, 5.704, 7.72], [10.147, 10.12, 5.405], [2.938, 5.941, 11.474], [7.987, 1.631, 8.236], [7.657, 6.452, 5.47], [0.04, 3.918, 8.877], [5.44, 9.821, 7.367], [5.764, 9.775, 5.76], [8.961, 4.293, 8.516], [3.308, 9.642, 11.937], [6.735, 9.059, 11.262], [0.963, 1.327, 9.111], [3.611, 1.467, 5.841], [2.461, 5.691, 5.328], [5.854, 6.417, 11.641], [8.666, 0.412, 7.439], [9.043, 2.07, 11.218], [1.766, 6.825, 7.575], [0.892, 10.208, 9.047], [6.324, 6.992, 7.514], [7.878, 4.352, 9.766], [3.686, 3.2, 11.103], [6.371, 1.542, 8.308], [6.106, 6.777, 5.908], [9.993, 9.825, 9.769], [8.414, 3.063, 7.586], [5.112, 5.533, 5.505], [1.941, 9.269, 9.875], [1.471, 6.856, 5.966], [6.328, 8.757, 9.691], [8.315, 9.072, 11.478], [4.819, 0.511, 5.165], [2.99, 4.384, 12.02], [8.879, 8.308, 6.845], [7.746, 2.838, 11.827], [3.632, 4.993, 7.552], [3.628, 3.132, 5.519], [1.992, 7.231, 11.799], [2.517, 3.075, 9.953], [9.71, 9.841, 11.372], [6.388, 7.805, 12.215], [1.202, 9.896, 5.911], [1.726, 8.403, 5.431], [6.864, 3.949, 11.008], [1.096, 9.805, 7.515], [4.09, 7.516, 8.595], [7.354, 10.024, 5.432], [10.489, 2.83, 11.116], [5.275, 3.543, 10.659], [0.914, 2.82, 9.757], [10.402, 6.494, 5.698], [4.128, 9.38, 26.401], [9.384, 9.375, 26.414], [5.274, 0.627, 26.835], [3.14, 9.374, 22.665], [4.25, 4.123, 22.952], [0.348, 2.375, 25.017], [1.778, 9.372, 21.187], [5.6, 5.878, 25.016], [5.27, 4.129, 26.831], [4.259, 7.625, 22.951], [4.124, 5.876, 26.401], [8.13, 2.375, 24.831], [5.729, 0.618, 21.541], [1.465, 0.627, 25.299], [6.978, 4.133, 23.155], [0.481, 7.627, 21.509], [1.675, 2.597, 15.777], [8.396, 5.876, 22.671], [0.351, 9.376, 25.018], [8.125, 5.878, 24.83], [1.716, 0.619, 23.145], [9.507, 4.12, 22.945], [4.572, 2.377, 21.142], [1.46, 7.625, 25.295], [5.726, 4.126, 21.542], [3.148, 2.376, 22.668], [6.983, 7.631, 23.166], [2.834, 0.631, 26.774], [0.479, 0.628, 21.532], [0.027, 7.621, 26.829], [3.138, 5.875, 22.668], [5.27, 7.627, 26.832], [1.715, 4.13, 23.146], [6.984, 0.623, 23.153], [8.088, 0.627, 26.792], [5.734, 7.633, 21.546], [4.125, 2.376, 26.403], [4.251, 0.627, 22.951], [2.873, 5.873, 24.812], [9.821, 9.394, 21.14], [1.461, 4.125, 25.296], [2.879, 9.387, 24.814], [1.78, 2.38, 21.211], [5.605, 9.38, 25.022], [8.403, 2.373, 22.672], [4.561, 5.875, 21.15], [2.83, 4.128, 26.77], [9.382, 2.372, 26.413], [0.345, 5.874, 25.013], [9.514, 7.627, 22.93], [8.085, 7.627, 26.787], [6.716, 4.127, 25.313], [0.027, 4.124, 26.831], [7.032, 2.384, 21.217], [2.878, 2.374, 24.813], [9.825, 2.366, 21.131], [2.831, 7.629, 26.764], [9.52, 0.628, 22.953], [8.4, 9.378, 22.67], [9.81, 5.866, 21.138], [9.379, 5.873, 26.412], [7.025, 9.359, 21.209], [8.084, 4.126, 26.787], [8.134, 9.384, 24.831], [0.472, 4.126, 21.524], [0.031, 0.624, 26.834], [1.724, 7.633, 23.144], [6.72, 0.628, 25.316], [6.566, 4.404, 18.034], [5.604, 2.377, 25.023], [6.715, 7.628, 25.313], [8.864, 10.374, 16.889], [4.071, 5.563, 15.17], [2.61, 0.116, 18.498], [4.763, 0.783, 15.087], [0.78, 6.26, 16.093], [0.739, 5.468, 13.913], [4.161, 4.42, 15.016], [6.825, 10.255, 14.822], [7.044, 6.917, 15.087], [1.772, 5.884, 21.204], [6.183, 4.265, 19.075], [7.022, 5.902, 21.212], [6.127, 0.845, 19.076], [1.056, 0.477, 15.066], [8.025, 7.362, 14.658], [4.565, 9.38, 21.156], [3.275, 6.98, 18.34], [9.801, 10.107, 17.619], [0.337, 7.579, 19.066], [2.057, 3.853, 18.692], [5.397, 7.588, 19.048], [5.793, 0.271, 14.944], [3.952, 6.706, 15.344], [3.126, 3.622, 18.334], [9.025, 7.777, 14.244], [1.626, 0.644, 18.822], [0.975, 4.098, 19.056], [8.931, 7.038, 17.864], [4.325, 7.287, 18.69], [1.362, 1.542, 15.404], [9.27, 3.187, 14.753], [8.124, 3.365, 14.817], [6.434, 1.11, 18.033], [3.59, 10.108, 18.155], [9.878, 7.312, 18.456], [6.984, 3.548, 14.907], [0.753, 5.869, 14.997]]}, "structure_after_r2SCAN": {"cell_angstrom": [10.5, 10.5, 32.0], "elements": "O O O Si O Si O Si O O O Si Si O Si O Si O O Si O O O Si Si O O O Si Si O Si O Si O Si O Si O Si O O Si O Si O O O O Si O O O O O O O O O O Si O Si O Si O O O O O Si O Hf Hf O Hf O O O O O O Hf O Hf Hf O Hf O Hf O O O O O Hf Hf Hf O O Hf O Hf O O O O Hf Hf O O O Hf O O O Hf O O Hf O O O Hf O O O O O O Hf O Hf O O O Hf O O Hf O O Hf O C C O O O O O O O C O C O C O O O O C O C O O O O O O C C O C O O C O C", "tags": "111010011010001111101001000000111001010101100100101101010011110010001110222112122122121111221112111212121121212122121122212221212111212212121221111111111111111111111111111111111111", "positions_angstrom": [[2.722, 5.752, 9.873], [3.853, 1.723, 11.822], [4.39, 0.307, 9.691], [3.048, 6.274, 8.396], [5.905, 6.287, 10.006], [3.704, 4.766, 5.931], [3.866, 1.414, 7.442], [4.339, 0.25, 11.318], [0.55, 9.274, 12.102], [5.513, 8.206, 5.316], [6.729, 5.129, 12.095], [8.765, 9.824, 6.249], [5.03, 0.634, 8.258], [2.208, 0.648, 5.492], [1.971, 8.818, 11.451], [5.869, 10.334, 11.749], [5.681, 7.46, 8.91], [9.376, 0.744, 12.066], [8.561, 1.597, 9.735], [8.962, 6.721, 6.44], [4.33, 6.428, 12.07], [8.94, 5.704, 7.72], [10.147, 10.12, 5.405], [2.933, 5.928, 11.467], [7.987, 1.631, 8.236], [7.657, 6.452, 5.47], [0.04, 3.918, 8.877], [5.44, 9.821, 7.367], [5.764, 9.775, 5.76], [8.961, 4.293, 8.516], [3.321, 9.62, 11.925], [6.74, 9.037, 11.274], [0.956, 1.321, 9.114], [3.611, 1.467, 5.841], [2.461, 5.691, 5.328], [5.856, 6.394, 11.633], [8.666, 0.412, 7.439], [9.039, 2.055, 11.214], [1.766, 6.825, 7.575], [0.891, 10.201, 9.049], [6.324, 6.992, 7.514], [7.88, 4.345, 9.767], [3.685, 3.185, 11.104], [6.371, 1.542, 8.308], [6.106, 6.777, 5.908], [9.993, 9.812, 9.769], [8.414, 3.063, 7.586], [5.112, 5.533, 5.505], [1.941, 9.268, 9.877], [1.471, 6.856, 5.966], [6.333, 8.74, 9.699], [8.321, 9.046, 11.484], [4.819, 0.511, 5.165], [2.989, 4.373, 12.016], [8.879, 8.308, 6.845], [7.736, 2.813, 11.815], [3.632, 4.993, 7.552], [3.628, 3.132, 5.519], [1.994, 7.221, 11.79], [2.508, 3.064, 9.961], [9.711, 9.822, 11.372], [6.389, 7.778, 12.213], [1.202, 9.896, 5.911], [1.726, 8.403, 5.431], [6.859, 3.928, 11.002], [1.096, 9.805, 7.515], [4.09, 7.516, 8.595], [7.354, 10.024, 5.432], [10.48, 2.82, 11.114], [5.268, 3.53, 10.651], [0.907, 2.814, 9.758], [10.402, 6.494, 5.698], [4.384, 9.548, 26.172], [9.641, 9.544, 26.184], [5.531, 0.796, 26.606], [3.378, 9.546, 22.433], [4.494, 4.297, 22.715], [0.605, 2.544, 24.788], [2.016, 9.53, 20.942], [5.856, 6.047, 24.787], [5.527, 4.298, 26.602], [4.508, 7.792, 22.718], [4.38, 6.045, 26.172], [8.387, 2.544, 24.601], [5.959, 0.79, 21.328], [1.722, 0.796, 25.07], [7.23, 4.297, 22.917], [0.712, 7.796, 21.309], [1.353, 2.701, 15.666], [8.629, 6.048, 22.445], [0.608, 9.545, 24.789], [8.382, 6.047, 24.601], [1.967, 0.79, 22.897], [9.753, 4.298, 22.724], [4.798, 2.545, 20.9], [1.717, 7.794, 25.066], [5.96, 4.294, 21.316], [3.378, 2.547, 22.43], [7.233, 7.799, 22.924], [3.091, 0.8, 26.545], [0.695, 0.804, 21.313], [0.284, 7.79, 26.6], [3.376, 6.045, 22.432], [5.527, 7.796, 26.603], [1.969, 4.295, 22.908], [7.236, 0.795, 22.921], [8.345, 0.796, 26.563], [5.971, 7.804, 21.325], [4.382, 2.545, 26.174], [4.494, 0.8, 22.724], [3.13, 6.042, 24.583], [10.049, 9.556, 20.921], [1.718, 4.294, 25.067], [3.136, 9.556, 24.584], [2.011, 2.557, 20.957], [5.862, 9.548, 24.793], [8.632, 2.546, 22.446], [4.783, 6.047, 20.89], [3.087, 4.297, 26.54], [9.639, 2.541, 26.184], [0.602, 6.042, 24.784], [9.761, 7.793, 22.719], [8.342, 7.796, 26.558], [6.972, 4.296, 25.083], [0.284, 4.292, 26.602], [7.257, 2.545, 20.972], [3.134, 2.543, 24.584], [10.047, 2.544, 20.913], [3.088, 7.798, 26.535], [9.758, 0.801, 22.727], [8.636, 9.548, 22.447], [10.028, 6.042, 20.9], [9.636, 6.042, 26.183], [7.254, 9.532, 20.977], [8.341, 4.295, 26.557], [8.391, 9.553, 24.602], [0.696, 4.298, 21.319], [0.288, 0.793, 26.604], [1.98, 7.805, 22.908], [6.976, 0.797, 25.087], [6.688, 4.483, 17.77], [5.861, 2.546, 24.794], [6.972, 7.797, 25.084], [8.623, 10.04, 16.309], [4.047, 5.762, 15.031], [2.141, 0.043, 18.504], [4.047, 0.228, 14.904], [0.81, 5.79, 16.163], [0.729, 5.393, 13.874], [4.38, 4.659, 14.986], [6.026, 9.509, 14.992], [6.8, 6.562, 15.244], [1.996, 6.05, 20.971], [6.376, 4.387, 18.845], [7.247, 6.064, 20.976], [6.118, 0.849, 18.83], [0.938, 0.602, 14.768], [7.834, 7.002, 14.954], [4.791, 9.549, 20.916], [3.6, 6.861, 18.112], [9.544, 10.013, 17.102], [0.476, 7.724, 18.81], [2.129, 4.031, 18.461], [5.637, 7.751, 18.791], [5.036, -0.38, 14.948], [3.692, 6.862, 15.071], [3.177, 3.8, 18.04], [8.875, 7.428, 14.663], [1.213, 0.678, 18.837], [1.051, 4.273, 18.845], [9.0, 6.854, 17.948], [4.603, 7.294, 18.481], [1.144, 1.651, 15.213], [8.84, 2.52, 14.737], [7.688, 2.357, 14.722], [6.235, 0.985, 17.725], [3.051, 9.969, 18.086], [9.977, 7.275, 18.395], [6.537, 2.202, 14.715], [0.764, 5.592, 15.018]]}, "run_times": ["melt and quench of 2 cells with the learned potential PET-MAD, 64 runs (180 atoms): 2,877 to 6,051 s each on 4 vCPUs (AMD EPYC, Intel Xeon).", "r²SCAN relaxation, 117 runs (180 atoms): 285 to 1,718 s each on 16 vCPUs (AMD EPYC, Intel Xeon).", "HSE06 single point, 3 runs (180 atoms): 545 to 676 s each on 16 vCPUs (AMD EPYC).", "r²SCAN relaxation, 4 runs (180 atoms): 902 to 1,943 s each on 16 vCPUs (AMD EPYC, Intel Xeon)."]}